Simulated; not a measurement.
{"formula": "KAg3Mn(CN)6", "space_group": "P312", "property": "altermagnetism and spin splitting", "method": {"name": "r²SCAN", "program": "dft", "known_error": "Its classing of a given order agreed with a second analysis for all 137 antiferromagnets in our tests, so it is as sure as the calculated order and structure."}, "notes": ["The remaining notes are on the crystal's structure and ground state.", "r²SCAN can choose the wrong magnetic order, or give one to a crystal that really has none."], "caution": "The crystal's structure or ground state is in some doubt; see the notes after the results.", "values": {"is_altermagnet": false, "largest_spin_moment_within_a_sphere_μB": 4.22}, "structure": {"cell": {"a": 6.757, "c": 8.212}, "sites": [["K", "1a", 0, 0, 0], ["Ag", "3k", 0.8263, 0.1737, 0.5], ["Mn", "1c", "1/3", "2/3", 0], ["C", "6l", 0.3398, 0.0166, 0.2857], ["N", "6l", 0.0756, 0.4066, 0.1643]], "relaxed_in": "r²SCAN", "starting_structure": "a measured one from the Crystallography Open Database"}, "ground_state": {"method": "r²SCAN", "program": "dft", "energy_above_hull_meV_per_atom": 298, "magnetic_order": "antiferromagnetic"}, "notes_on_the_results": {"notes": ["In the calculated order, spins are parallel out to 6.76 Å, and opposed in all of the Mn–Mn pairs at 8.21 Å and in all at 10.63 Å. The real crystal's pattern can be another.", "It isn't an altermagnet, since a translation takes one spin's atoms to the other's, which makes the two spins' bands the same at every k-point. None of the orders that were searched is one.", "The remaining notes are on the crystal's structure and ground state.", "Without a U, the gap in r²SCAN of a compound with moments on an open d shell can be several times too narrow."]}}